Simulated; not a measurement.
{"formula": "Zr2FeNiSb2", "space_group": "R3m", "property": "Bader charges", "method": {"name": "r²SCAN, with Bader's analysis of the density", "program": "our DFT code", "known_error": "In our tests on over 100 crystals, our DFT code's and VASP's mean charges of an element differed by 0.01 e in the median, and by about 0.3 e at most, in perchlorates, where our DFT code's match a calculation with all the electrons."}, "notes": ["Sites are numbered by element in the order of the structure's list, and are given only where an element's atoms differ by 0.05 e or more.", "A Bader charge is not an oxidation state: in a salt it's usually smaller, and in an alloy it also counts how the atoms share the space.", "Our own script averages the atoms' charges, and gives any maximum of the density on a bond between two like atoms of a non-metal or metalloid to those atoms.", "The values leave out spin–orbit coupling."], "caution": "The crystal's structure or ground state is in some doubt; see the notes after the results.", "values": {"mean_charges_e": {"Zr": 1.48, "Fe": -0.82, "Ni": -0.87, "Sb": -0.64}, "charges_of_unlike_sites_e": {"Zr1": 1.51, "Zr2": 1.46}, "mean_basin_volumes_Å3": {"Zr": 14.9, "Fe": 15.5, "Ni": 16.0, "Sb": 25.9}}, "structure": {"cell": {"a": 4.32, "c": 20.992}, "sites": [["Zr", "3a", 0, 0, 0], ["Zr", "3a", 0, 0, 0.4947], ["Fe", "3a", 0, 0, 0.1198], ["Ni", "3a", 0, 0, 0.6233], ["Sb", "3a", 0, 0, 0.2454], ["Sb", "3a", 0, 0, 0.7497]], "relaxed_in": "r²SCAN", "starting_structure": "a calculated one, made by putting other elements into a structure from the Materials Project or the Crystallography Open Database and relaxing it with the learned potential PET-OMat"}, "ground_state": {"method": "r²SCAN", "program": "our DFT code", "energy_above_hull_meV_per_atom": 0, "magnetic_order": "none"}, "notes_on_the_results": {"notes": ["The remaining notes are on the crystal's structure and ground state.", "Without spin–orbit coupling, a narrow gap in r²SCAN of a compound of Sb, Te, Hg or Tl can be too wide as well as too narrow."]}, "run_times": {"this_property": ["Our DFT code, r²SCAN single point with Bader charges (6 atoms, 392 k-points): 24 s on 4 vCPUs (AMD EPYC)."]}}